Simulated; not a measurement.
{"formula": "KLi4Ag3Cl12", "space_group": "Im-3", "property": "plasma frequency and Fermi velocity", "method": {"name": "r²SCAN", "program": "The DFT code and BoltzTraP2 26.3.1", "known_error": "In our tests on 28 metals, its plasma frequencies missed the measured ones by 13% in the median and were mostly too high, most of all in the magnets Fe and FeSn, at 1.7 and 2.6 times the measured."}, "notes": ["BoltzTraP2 interpolated the bands from 76 irreducible k-points. The sums over the Fermi surface are at 300 K, without spin–orbit coupling. The plasma frequency is Drude's, unscreened. All electrons are taken to have one mean free path λ, which isn't calculated. Correlations that make electrons heavier are left out.", "These are the figures of the magnetic order that is given, and can change much with that order.", "The remaining notes are on the crystal's structure and ground state.", "Without a U, r²SCAN can turn an insulating oxide or halide with moments into a metal.", "r²SCAN can give a metal moments that are too large, or that the real one lacks, and can choose the wrong order."], "caution": "The crystal's structure or ground state is in some doubt; see the notes after the results.", "values": {"plasma_frequency_eV": 0.29, "rms_fermi_velocity_1e5_m_per_s": 0.25, "resistivity_times_mean_free_path_1e-16_ohm_m2": 155, "spin_polarisation_of_current_percent": 100}, "structure": {"cell": {"a": 9.486}, "sites": [["K", "2a", 0, 0, 0], ["Li", "8c", 0.25, 0.25, 0.25], ["Ag", "6b", 0, 0.5, 0.5], ["Cl", "24g", 0, 0.175, 0.3149]], "relaxed_in": "r²SCAN", "starting_structure": "a calculated one from the Alexandria database"}, "ground_state": {"method": "r²SCAN", "program": "dft", "energy_above_hull_meV_per_atom": 20, "magnetic_order": "ferromagnetic", "kind_of_order_is_decided_in_this_method": false}, "notes_on_the_results": {"notes": ["The mean plasma frequency is 0.29 eV for the majority spin and 0.00 eV for the minority spin, which add in squares. In these sums the two spins have 1.14 and 0.00 states per eV and atom. With one relaxation time, the current's spin polarisation is 100%, in favour of the majority spin.", "The remaining notes are on the crystal's structure and ground state.", "The magnetic order is undecided, since the lowest states are too close to rank with confidence.", "The ground state's Fermi level lies less than 0.1 eV above a gap of about 0.8 eV, with 2 electrons between them for every 20 atoms, and less than 0.1 eV below a gap of about 0.4 eV, with 1 hole between them for every 20 atoms."]}, "run_times": {"this_property": ["r²SCAN single point with band energies, 5 runs (20 atoms, 6×6×6 k-mesh, spin-polarised): from 23 s (bands at 18 k-points) to 88 s (bands at 320 k-points) on 16 vCPUs, summing to 3.2 min.", "BoltzTraP2, band interpolation and Boltzmann transport, 3 runs (20 atoms, 6 bands): from 2 s (18 irreducible k-points) to 3 s (76 irreducible k-points) on 4 vCPUs (AMD EPYC), summing to 7 s.", "Together these used 52 vCPU-minutes."]}}